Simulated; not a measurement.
{"formula": "CaCu4Ga6", "space_group": "P-6m2", "property": "electric field gradients and quadrupole couplings", "method": {"name": "r²SCAN", "program": "dft", "known_error": "In our tests on 74 crystals, 83 quadrupole couplings of various elements lay typically 10% from the measured ones, and within 25% four times in five, though small ones can be far off."}, "notes": ["The gradients are for atoms at rest. Vzz is the tensor's principal value of largest size. A coupling is the size of eQVzz/h, for the isotope's tabulated quadrupole moment Q (Stone, IAEA, INDC(NDS)-0833, 2021). A site's number counts its element's sites in the structure's order."], "caution": "Some of these results are doubtful; see the notes after them.", "values": {"sites": {"Ca": {"Vzz_1e21_V_per_m2": -1.17, "asymmetry": 0.0, "isotope": "43Ca", "quadrupole_coupling_size_MHz": 1.15, "highest_NQR_line_MHz": 0.247}, "Cu1": {"Vzz_1e21_V_per_m2": -0.39, "asymmetry": 0.0, "Vzz_axis": "along c", "isotope": "63Cu", "quadrupole_coupling_size_MHz": 2.08, "highest_NQR_line_MHz": 1.04}, "Cu2": {"Vzz_1e21_V_per_m2": -1.09, "asymmetry": 0.8, "Vzz_axis": "at right angles to c", "isotope": "63Cu", "quadrupole_coupling_size_MHz": 5.82, "highest_NQR_line_MHz": 3.2}, "Ga1": {"Vzz_1e21_V_per_m2": -2.64, "asymmetry": 0.58, "isotope": "69Ga", "quadrupole_coupling_size_MHz": 10.9, "highest_NQR_line_MHz": 5.75}, "Ga2": {"Vzz_1e21_V_per_m2": -1.89, "asymmetry": 0.74, "isotope": "69Ga", "quadrupole_coupling_size_MHz": 7.81, "highest_NQR_line_MHz": 4.25}}}, "structure": {"cell": {"a": 7.067, "c": 4.003}, "sites": [["Ca", "1a", 0, 0, 0], ["Cu", "1c", "1/3", "2/3", 0], ["Cu", "3k", 0.7896, 0.2104, 0.5], ["Ga", "3j", 0.5352, 0.4648, 0], ["Ga", "3k", 0.1989, 0.8011, 0.5]], "relaxed_in": "r²SCAN", "starting_structure": "a calculated one from the Alexandria database"}, "ground_state": {"method": "r²SCAN", "program": "dft", "energy_above_hull_meV_per_atom": 48, "magnetic_order": "none"}, "notes_on_the_results": {"notes": ["At Cu1, a coarser mesh of k-points changes the gradient by 7%.", "By Löwdin's projections, Cu1's d orbitals hold 9.67 electrons, and dxy + dx²−y² − (dxz + dyz)/2 − dz² is +0.01, with z along the axis of Vzz; Cu2's d orbitals hold 9.71 electrons, and dxy + dx²−y² − (dxz + dyz)/2 − dz² is −0.03, with z along the axis of Vzz. These counts move charge from anions to cations, so they compare only between sites with like neighbours, and to about 0.03 electron. A positive imbalance makes Vzz more positive, but uneven p orbitals, which aren't counted, often outweigh it.", "At Ca, Ga1 and Ga2, a coarser mesh of k-points may change the gradient by up to a quarter, or by 0.04 × 10²¹ V/m² where it is small."]}, "run_times": {"this_property": ["r²SCAN single point with electric field gradients, 2 runs (11 atoms): 35 s (588 k-points) and 58 s (1,296 k-points) on 4 vCPUs (AMD EPYC).", "r²SCAN single point (11 atoms, 588 k-points): 53 s on 4 vCPUs (AMD EPYC).", "Together these used 9.7 vCPU-minutes."]}}